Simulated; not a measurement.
{"formula": "SrLaPd", "space_group": "Cmcm", "property": "plasma frequency and Fermi velocity", "method": {"name": "r²SCAN+rVV10", "program": "The DFT code and BoltzTraP2 26.3.1", "known_error": "In our tests on 28 metals, its plasma frequencies missed the measured ones by 13% in the median and were mostly too high, most of all in the magnets Fe and FeSn, at 1.7 and 2.6 times the measured."}, "notes": ["BoltzTraP2 interpolated the bands from 3220 irreducible k-points. The sums over the Fermi surface are at 300 K, without spin–orbit coupling. The plasma frequency is Drude's, unscreened. All electrons are taken to have one mean free path λ, which isn't calculated. Correlations that make electrons heavier are left out."], "structure": {"cell": {"a": 4.049, "b": 23.441, "c": 4.36}, "sites": [["Sr", "4c", 0, 0.1843, 0.25], ["La", "4c", 0, 0.4357, 0.25], ["Pd", "4c", 0, 0.0435, 0.25]], "relaxed_in": "r²SCAN+rVV10", "starting_structure": "a calculated one from the Alexandria database"}, "values": {"plasma_frequency_eV": 3.33, "rms_fermi_velocity_1e5_m_per_s": 3.95, "resistivity_times_mean_free_path_1e-16_ohm_m2": 18.7, "lowest_plasma_frequency_eV": 2.49, "highest_plasma_frequency_eV": 4.19, "resistivity_times_mean_free_path_along_best_axis_1e-16_ohm_m2": 12.2, "resistivity_times_mean_free_path_along_worst_axis_1e-16_ohm_m2": 31.1}, "ground_state": {"method": "r²SCAN+rVV10", "program": "dft", "energy_above_hull_meV_per_atom": 44, "magnetic_order": "none"}, "notes_on_the_results": {"notes": ["The plasma frequency is 4.19 eV along c, 3.11 along a and 2.49 along b, with a root mean square of 3.33. On their own k-mesh, these sums have 0.94 states per eV and atom at the Fermi level.", "The resistivity times λ is 12.2 × 10⁻¹⁶ Ω m² along c, 21.4 along a and 31.1 along b, with a harmonic mean of 18.7."]}, "run_times": {"this_property": ["r²SCAN+rVV10 single point with band energies, 8 runs (6 atoms, 240 k-points): from 10 s (bands at 85 k-points) to 32 s (bands at 1,610 k-points) on 16 vCPUs (AMD EPYC), summing to 2.7 min.", "BoltzTraP2, band interpolation and Boltzmann transport, 3 runs (6 atoms): from 6 s (6 bands, 85 irreducible k-points) to 12 s (7 bands, 1,224 irreducible k-points) on 4 vCPUs (Intel Xeon), summing to 24 s.", "BoltzTraP2, band interpolation and Boltzmann transport (6 atoms, 7 bands, 3,220 irreducible k-points): 34 s on 32 vCPUs (Intel Xeon).", "Together these used 63 vCPU-minutes."]}}